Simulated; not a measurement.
{"formula": "Ba2Si", "space_group": "Pnma", "property": "point defect", "of": {"defect": "La on Ba's site", "site": ["Ba", "4c", 0.1464, 0.25, 0.5835]}, "method": {"name": "HSE06 supercell at one k-point, with the atoms held where r²SCAN left them after a search in PBEsol, and corrected for its size", "program": "VASP 6.6.1, with our DFT code for the band gap and the permittivities, and pydefect 0.10.1 for the correction"}, "notes": ["Only the nearest neighbours are listed, so longer bonds may be left out.", "A shallow level's depth isn't the hybrid's own, since the model takes its mass and permittivity from the study in r²SCAN."], "caution": "Some of these results are doubtful; see the notes after them.", "values": {"host_band_gap_eV": 0.3, "stable_charges": [1, 0], "further_charges_may_be_stable": true, "transition_levels": [{"charges": "+1/0", "above_valence_band_eV": 0.3, "below_conduction_band_eV": 0.0, "kind": "shallow donor"}]}, "structure": {"cell": {"a": 8.465, "b": 5.411, "c": 10.121}, "sites": [["Ba", "4c", 0.0189, 0.25, 0.1715], ["Ba", "4c", 0.1464, 0.25, 0.5835], ["Si", "4c", 0.2492, 0.25, 0.9003]], "relaxed_in": "r²SCAN", "starting_structure": "a calculated one from the Materials Project"}, "ground_state": {"method": "r²SCAN", "program": "our DFT code", "energy_above_hull_meV_per_atom": 0, "magnetic_order": "none"}, "notes_on_the_results": {"notes": ["Charges from +1 to −1 were calculated, in a supercell of 48 atoms whose images lie 13.2 Å apart. There, at one mean-value k-point, away from Γ, VASP relaxed eleven defect structures with PBEsol, and then, with r²SCAN, the best at each charge that the defect held. A relaxation stops, often at its first step in the second functional, once it is predicted to gain under 4 meV more in the first or 8 meV in the second, and that gain is counted. One that runs out of steps may have up to 50 meV left. The size correction (after Kumagai and Oba) uses a static permittivity of 26 to 39 by axis, from our DFT code's perturbation theory with r²SCAN. That functional gives this crystal a direct gap of only 0.16 eV, so the permittivity is a rough one, from a coarse k-mesh that avoids the points of high symmetry. Of two sites it is on the one that is lowest at a charge of +1, by 0.50 eV in PBEsol. Its other charges were started only there, and on another site its levels may differ.", "VASP then ran HSE06 on two of the defect's structures and on the perfect cell, with the atoms held. Those are the states that were stable in r²SCAN or might become so, with any other spin that lay lowest in PBEsol but that neither of the two could hold, and the hybrid hasn't tested any other charge. The valence-band top is the perfect cell's highest level, moved by r²SCAN's step from its k-point to the true top, and the gap of 0.3 eV is HSE06's by our DFT code.", "As the Fermi level rises through the gap, the defect's charge goes from +1 to 0. (+1/0) is shallow: no deeper state of its electron was found, and a hydrogen-like model with a calculated band mass of 0.27 free-electron masses binds it by under 0.01 eV. No negative state was found to be stable in the gap.", "Counting from the valence-band top, the study from r²SCAN's energies, in the same gap, has (+1/0) shallow, under 0.01 eV from the conduction-band bottom by a hydrogen-like model.", "At a charge of +1, it has 4 Si at 3.10 to 3.14 Å and 6 Ba at 3.87 to 4.07 Å, where Ba had 4 Si at 3.32 to 3.40 Å and 6 Ba at 3.93 to 4.04 Å.", "In HSE06 some of the charge is in a band at a charge of 0, so that state is left out.", "Where La has a partly filled d or f shell, its levels are less sure, since its structures and spins come from semilocal functionals, and a hybrid too can misplace such a shell. At a charge of −1 the extra electrons spread widely from each of the search's usual starting structures that settled in PBEsol, whose conduction band lies too low. So four distorted starting structures were relaxed again at a k-point where that band lies 0.26 eV higher. None gave a settled structure with those electrons localised in the gap. A DX centre isn't ruled out.", "These further numbers aren't settled. A state at a charge of 0 isn't counted, since some of the charge is in a band. If it is counted, then by HSE06's own states, at +1 and 0, (+1/0) lies 0.32 eV inside the conduction band. The energy of so spread an electron depends on the cell. At its one k-point, the perfect crystal's lowest empty level lies 0.46 eV above the conduction-band bottom, and the electron gains up to 0.07 eV by exchange with itself.", "The remaining notes are on the crystal's structure and ground state.", "In r²SCAN, a gap as narrow as this crystal's is often half the real one, or less."], "on_the_method": {"known_error": "Twenty donors' levels were 0.13 eV from measured ones on average, but the eight deeper than 0.1 eV were 0.3 off and the worst 1.2."}}, "run_times": {"this_property": ["Our DFT code, r²SCAN single point, 2 runs (12 atoms): 10 s (24 k-points) and 18 s (90 k-points) on 4 vCPUs (Intel Xeon).", "Our DFT code, HSE06 single point with band energies, 2 runs (12 atoms, 32 k-points): 69 s (bands at 2 k-points) and 92 s (bands at 4 k-points) on 32 vCPUs (Intel Xeon).", "Our DFT code, r²SCAN single point with band energies (12 atoms, 54 k-points, bands at 4 k-points): 15 s on 4 vCPUs (Intel Xeon).", "Our DFT code, r²SCAN DFPT permittivity and Born charges with their ground state (12 atoms, 24 k-points): 3.1 min on 16 vCPUs (Intel Xeon).", "Our DFT code, r²SCAN DFPT Γ-point phonons with their ground state (12 atoms, 24 k-points): 5.2 min on 16 vCPUs (Intel Xeon).", "pydefect, finite-size charge corrections, 11 runs: 2 s each on 4 vCPUs, summing to 22 s.", "Its runs, timed or not, include those on the perfect crystal, and the semilocal search for the defect's structures."]}}